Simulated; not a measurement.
{"formula": "La10In3Sn3", "space_group": "P-62m", "property": "Mössbauer parameters", "of": {"nucleus": "119Sn"}, "method": {"name": "r²SCAN", "program": "dft", "known_error": "In our tests its isomer shifts missed 27 measured ones by 0.12 mm/s on average, and its splittings were typically a quarter off, and too large for tin(II)."}, "notes": ["The parameters are for atoms at rest. Velocities are for the γ ray of 23.87 keV. The splitting has the sign of eQVzz, for the excited level's tabulated quadrupole moment Q of −132 mb (Stone, IAEA, INDC(NDS)-0833, 2021).", "The hyperfine field rests on the calculated magnetic order, leaves out its orbital and dipolar parts, and isn't given as a value. At Sb in Pd₂MnSb it was 15% too large (Phys. Rev. C 13, OSTI 7362589).", "The isomer shift is against CaSnO₃ or SnO₂, from the density at the nucleus by a straight line that is fitted to the measured shifts of 27 sites. How well it ranks similar crystals hasn't been tested.", "Spin–orbit coupling is left out, which can move the gradients at and beside In and Sn. In our tests it moved some heavy elements' by next to nothing, and Bi's in Bi₂Se₃ by over half.", "The gradients are those of the magnetic state, whose order, uneven filling of the orbitals or slight distortion can give a site a gradient or an asymmetry that the structure's symmetry forbids.", "Where the asymmetry is near 1, the signs and Vzz's axis say little.", "The remaining notes are on the crystal's structure and ground state.", "r²SCAN can give a metal moments that are too large, or that the real one lacks, and can choose the wrong order."], "caution": "The crystal's structure or ground state is in some doubt; see the notes after the results.", "values": {"sites": {"Sn": {"isomer_shift_mm_per_s": 1.87, "quadrupole_splitting_mm_per_s": 0.69, "Vzz_1e21_V_per_m2": 7.27, "asymmetry": 0.98, "contact_hyperfine_field_T": null}}}, "structure": {"cell": {"a": 9.653, "c": 6.919}, "sites": [["La", "3f", 0.2668, 0, 0], ["La", "3g", 0.7475, 0, 0.5], ["La", "4h", "1/3", "2/3", 0.2674], ["In", "3f", 0.6183, 0, 0], ["Sn", "3g", 0.3858, 0, 0.5]], "relaxed_in": "r²SCAN", "starting_structure": "a calculated one from the Alexandria database"}, "ground_state": {"method": "r²SCAN", "program": "dft", "energy_above_hull_meV_per_atom": 38, "magnetic_order": "ferromagnetic", "kind_of_order_is_decided_in_this_method": false}, "notes_on_the_results": {"notes": ["At Sn the asymmetry is so near 1 that the quadrupole splitting and Vzz have no sign.", "At Sn the calculation gives a contact hyperfine field of −5.4 T, counted as positive along the crystal's net spin moment.", "By Löwdin's projections, Sn's valence shell holds 1.38 s and 3.13 p electrons, of which the p orbital along the axis of Vzz holds 1.06 electrons, and the two across it 1.04 each on average. These counts move charge from anions to cations, so they compare only between sites with like neighbours, and to about 0.03 electron. In our tests an imbalance of under 0.2 electron followed the gradient poorly. In a few test crystals an s electron was worth about +3.6 mm/s of shift, and a p electron −0.4.", "The remaining notes are on the crystal's structure and ground state.", "The magnetic order is undecided, since the lowest states are too close to rank with confidence."]}, "run_times": {"this_property": ["r²SCAN single point with electric field gradients, 2 runs (16 atoms, spin-polarised): 56 s (175 k-points) and 2.9 min (441 k-points) on 16 vCPUs.", "r²SCAN single point (16 atoms, 200 k-points, spin-polarised): 2.6 min on 16 vCPUs (Intel Xeon).", "Together these used 1.7 vCPU-hours."]}}